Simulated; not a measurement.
{"material": "Cd(0001) on Li₂CO₃(001) (zabuyelite structure)", "family": "metal films on oxides and halides", "design": {"metal": "Cd(0001)", "substrate": "Li2CO3(001)"}, "interface": "Cd(0001) on Li₂CO₃(001) (zabuyelite structure)", "metal_structure": "hcp", "model": "A clean film on a clean face, at 0 K. It is strained to a common cell with at least six of its atoms to a layer, and never to a smaller one or a multiple of that, even where the two lattices match, so it usually meets the face at many different sites. The work of adhesion is the work to part them, or twice the metal's surface energy if that is less. The contact angle follows from it by the Young–Dupré equation.", "method": "r²SCAN+rVV10 with PAW at 450 eV, in the DFT code. The learned potential PET-MAD searched for the face's reconstruction and the film's placing, and DFT relaxed the lowest that it found, with the ceramic's lower half held and the film's outer layers rigid. There is no dipole correction. Each material's crystal and surface energy, and an insulator's band edges, were calculated once beforehand, and aren't among this design's timed runs.", "check_against_measurements": {"summary": "The work of adhesion was compared with published wetting, mostly read at second hand (Harding 1970, Ogino 1973, Li 1992, Gladkikh 2015, and others). Nearly all is of liquid drops, whose works were divided by 0.78, the median ratio of the liquids' measured tensions to the calculated surface energies. On 46 pairs, changes were 0.73 J/m² off, against 0.84 for predicting none, but changes of substrate alone were no better than predicting none, and Fe, Co and Ni on silica came out about 1 J/m² too low. So the least change is supported only for a change of metal. A single contact angle, fitted to all pairs, does better, at 0.60. Pairs that reacted in the laboratory were left out, though some are allowed here, such as Ti on MgO. The angle was not scored, and the height and the barrier are unchecked. Three pairs that were found later, on Y₂O₃ and BaTiO₃, were missed by 0.4 to 0.6 J/m², and leave those figures nearly as they are. Only 16 of the listed crystals were compared, so the rest are unchecked, as are films of Sb, Bi and compounds.", "properties": {"work of adhesion": {"bar": "missed, with an error in a change of 0.73 J/m² where at most 0.45 was allowed, and 73% of signs right where 80% were needed", "least_change_taken_as_resolved": "0.8 J/m²"}}, "failed": {"a work of adhesion's change between two substrates": "an error in a change of 0.68 J/m², against a bar of 0.45 and 0.60 for predicting no change"}}, "work_of_adhesion_J_per_m2": 0.33, "work_to_part_J_per_m2": 0.33, "work_to_part_before_sides_relax_J_per_m2": 0.34, "work_to_part_by_PET_MAD_J_per_m2": 0.15, "given_back_as_sides_relax_J_per_m2": {"film": 0.01, "ceramic": 0.01}, "contact_angle_degrees": 107, "metal_surface_energy_J_per_m2": 0.46, "ceramic_surface_energy_mean_of_both_faces_J_per_m2": 0.36, "first_layer_above_highest_ceramic_atom_angstrom": 2.99, "first_layer_to_nearest_ceramic_atom": {"Cd–Li": {"least_angstrom": 3.25, "mean_angstrom": 3.48, "film_atoms": 16, "film_atoms_near_the_least": 12, "near_means_within_angstrom": 0.35}, "Cd–O": {"least_angstrom": 2.94, "mean_angstrom": 3.39, "film_atoms": 16, "film_atoms_near_the_least": 7, "near_means_within_angstrom": 0.35}, "Cd–C": {"least_angstrom": 3.43, "mean_angstrom": 3.74, "film_atoms": 16, "film_atoms_near_the_least": 10, "near_means_within_angstrom": 0.35}}, "in_the_top_angstrom_of_a_cell_of_the_bare_face": "3 O, 2 Li and 1 C", "area_angstrom2": 123.6, "film_principal_strains": [0.0493, -0.0353], "angle_as_laid_between_film_shortest_in_plane_bond_and_face_shortest_repeat_degrees": 27.0, "k_mesh": [5, 1, 1], "electron_barrier_with_HSE06_edges_eV": 3.56, "ceramic_HSE06_gap_on_its_mesh_eV": 7.21, "barrier_range_over_the_middle_atoms_eV": 0.2, "barrier_definition": "The bulk's HSE06 conduction edge, lined up on the electrostatic potential at the slab's middle atoms, less the slab's r²SCAN+rVV10 Fermi level. The range is the span of those atoms' line-ups. That span is between single sites of a thin, relaxed slab, and isn't the mean's error. In 173 test designs the innermost atoms alone moved the mean by at most about 0.25 eV.", "bulk_HSE06_and_r2SCAN_edges_seconds_on_16_CPUs": 14, "crystals": ["Li₂CO₃ is indexed in C2/c, with a = 8.307 Å, b = 4.961 Å, c = 6.047 Å, β = 114.2°, as DFT relaxed it. It started from the Crystallography Open Database's entry 9009642, which PET-MAD relaxed first."], "structure_relaxed_by_PET_MAD": {"cell_angstrom": [[-2.543, 4.259, 0.0], [-21.397, -12.778, 0.0], [0.0, 0.0, 31.343]], "elements": ["Li", "Li", "Li", "Li", "Li", "Li", "O", "O", "O", "O", "O", "O", "C", "C", "C", "C", "C", "C", "O", "O", "O", "O", "O", "O", "O", "O", "O", "O", "O", "O", "Li", "Li", "Li", "Li", "Li", "Li", "Li", "Li", "Li", "Li", "Li", "Li", "O", "O", "O", "O", "O", "O", "C", "C", "C", "C", "C", "C", "O", "O", "O", "O", "O", "O", "O", "O", "O", "O", "O", "O", "Li", "Li", "Li", "Li", "Li", "Li", "Li", "Li", "Li", "Li", "Li", "Li", "O", "O", "O", "O", "O", "O", "C", "C", "C", "C", "C", "C", "O", "O", "O", "O", "O", "O", "O", "O", "O", "O", "O", "O", "Li", "Li", "Li", "Li", "Li", "Li", "Li", "Li", "Li", "Li", "Li", "Li", "O", "O", "O", "O", "O", "O", "C", "C", "C", "C", "C", "C", "O", "O", "O", "O", "O", "O", "O", "O", "O", "O", "O", "O", "Li", "Li", "Li", "Li", "Li", "Li", "Cd", "Cd", "Cd", "Cd", "Cd", "Cd", "Cd", "Cd", "Cd", "Cd", "Cd", "Cd", "Cd", "Cd", "Cd", "Cd", "Cd", "Cd", "Cd", "Cd", "Cd", "Cd", "Cd", "Cd", "Cd", "Cd", "Cd", "Cd", "Cd", "Cd", "Cd", "Cd", "Cd", "Cd", "Cd", "Cd", "Cd", "Cd", "Cd", "Cd", "Cd", "Cd", "Cd", "Cd", "Cd", "Cd", "Cd", "Cd", "Cd", "Cd", "Cd", "Cd", "Cd", "Cd", "Cd", "Cd", "Cd", "Cd", "Cd", "Cd", "Cd", "Cd", "Cd", "Cd"], "positions_angstrom": [[-15.924, -6.192, 5.521], [-11.087, -6.192, 5.521], [-8.792, -1.933, 5.521], [-3.954, -1.933, 5.521], [-1.66, 2.327, 5.521], [-18.219, -10.451, 5.521], [-16.601, -4.47, 5.5], [-11.763, -4.47, 5.5], [-9.468, -0.21, 5.5], [-4.63, -0.21, 5.5], [-23.733, -8.729, 5.5], [-18.895, -8.729, 5.5], [-18.312, -7.619, 5.733], [-13.474, -7.619, 5.733], [-11.18, -3.36, 5.733], [-6.342, -3.36, 5.733], [-4.047, 0.899, 5.733], [-20.606, -11.878, 5.733], [-14.114, -6.515, 5.687], [-11.82, -2.256, 5.687], [-6.982, -2.256, 5.687], [-4.688, 2.003, 5.687], [-21.247, -10.774, 5.687], [-18.952, -6.515, 5.687], [-17.046, -7.61, 6.04], [-14.751, -3.35, 6.04], [-9.913, -3.35, 6.04], [-7.619, 0.909, 6.04], [-2.781, 0.909, 6.04], [-21.884, -7.61, 6.04], [-13.501, -4.808, 6.153], [-8.664, -4.808, 6.153], [-6.369, -0.548, 6.153], [-1.531, -0.548, 6.153], [-20.634, -9.067, 6.153], [-15.796, -9.067, 6.153], [-16.784, -7.447, 8.017], [-14.49, -3.188, 8.017], [-9.652, -3.188, 8.017], [-7.358, 1.071, 8.017], [-2.52, 1.071, 8.017], [-21.622, -7.447, 8.017], [-13.218, -4.627, 8.146], [-8.38, -4.627, 8.146], [-6.086, -0.368, 8.146], [-1.248, -0.368, 8.146], [-20.351, -8.886, 8.146], [-15.513, -8.886, 8.146], [-16.806, -4.639, 8.468], [-11.968, -4.639, 8.468], [-9.674, -0.38, 8.468], [-4.836, -0.38, 8.468], [-2.542, 3.88, 8.468], [-19.101, -8.898, 8.468], [-16.148, -5.73, 8.451], [-11.31, -5.73, 8.451], [-9.016, -1.471, 8.451], [-4.178, -1.471, 8.451], [-1.883, 2.788, 8.451], [-18.442, -9.989, 8.451], [-18.518, -7.795, 8.811], [-13.68, -7.795, 8.811], [-11.386, -3.536, 8.811], [-6.548, -3.536, 8.811], [-4.254, 0.723, 8.811], [-20.813, -12.055, 8.811], [-14.347, -5.984, 8.936], [-12.053, -1.725, 8.936], [-7.215, -1.725, 8.936], [-4.92, 2.534, 8.936], [-21.479, -10.244, 8.936], [-19.185, -5.984, 8.936], [-18.239, -7.643, 10.78], [-13.404, -7.648, 10.778], [-11.112, -3.389, 10.772], [-6.269, -3.385, 10.768], [-3.974, 0.875, 10.771], [-20.535, -11.901, 10.777], [-14.088, -5.819, 10.923], [-11.8, -1.566, 10.913], [-6.95, -1.563, 10.902], [-4.652, 2.704, 10.907], [-21.213, -10.066, 10.915], [-18.92, -5.808, 10.921], [-13.521, -4.742, 11.35], [-8.682, -4.743, 11.319], [-6.38, -0.481, 11.313], [-1.542, -0.476, 11.326], [-20.649, -8.991, 11.347], [-15.814, -8.994, 11.361], [-16.519, -7.935, 11.557], [-14.227, -3.682, 11.542], [-9.383, -3.679, 11.501], [-7.08, 0.583, 11.489], [-2.242, 0.588, 11.502], [-21.351, -7.928, 11.536], [-17.098, -4.724, 11.62], [-12.261, -4.728, 11.599], [-9.964, -0.473, 11.556], [-5.12, -0.47, 11.561], [-2.826, 3.795, 11.581], [-19.389, -8.979, 11.605], [-15.81, -6.152, 11.68], [-10.976, -6.16, 11.668], [-8.681, -1.903, 11.633], [-3.845, -1.902, 11.636], [-1.554, 2.363, 11.647], [-18.109, -10.408, 11.663], [-16.777, -4.636, 13.691], [-11.924, -4.639, 13.662], [-9.634, -0.385, 13.613], [-4.81, -0.395, 13.632], [-2.53, 3.872, 13.654], [-19.088, -8.894, 13.675], [-15.511, -6.063, 13.676], [-10.674, -6.078, 13.653], [-8.389, -1.82, 13.613], [-3.562, -1.827, 13.62], [-22.668, -10.332, 13.64], [-17.819, -10.316, 13.662], [-14.261, -6.071, 14.024], [-11.961, -1.818, 13.987], [-7.134, -1.824, 13.947], [-4.854, 2.428, 13.958], [-21.42, -10.34, 13.981], [-19.116, -6.069, 14.012], [-18.468, -7.165, 14.031], [-13.621, -7.173, 14.07], [-11.321, -2.921, 14.049], [-6.49, -2.925, 13.977], [-4.204, 1.332, 13.981], [-20.766, -11.432, 13.993], [-13.676, -4.96, 14.287], [-8.834, -4.966, 14.218], [-6.557, -0.718, 14.214], [-1.736, -0.722, 14.241], [-20.846, -9.229, 14.281], [-15.994, -9.219, 14.312], [-16.672, -7.567, 13.718], [-14.37, -3.312, 13.719], [-9.531, -3.315, 13.689], [-7.243, 0.931, 13.685], [-2.414, 0.935, 13.701], [-21.517, -7.572, 13.702], [-15.832, -3.138, 17.392], [-15.784, -0.222, 17.103], [-18.463, -4.719, 17.056], [-18.429, -1.804, 17.516], [-21.11, -6.277, 17.515], [-21.051, -3.365, 17.436], [-23.774, -7.836, 17.432], [-23.702, -4.923, 17.107], [-26.472, -9.416, 17.259], [-26.394, -6.493, 17.454], [-29.191, -11.034, 17.394], [-29.107, -8.097, 17.379], [-31.902, -12.685, 17.274], [-31.825, -9.728, 17.386], [-34.591, -14.32, 17.47], [-34.518, -11.37, 17.355], [-17.58, -3.155, 20.266], [-17.505, -0.213, 20.24], [-20.243, -4.737, 20.269], [-20.193, -1.81, 20.239], [-22.937, -6.328, 20.23], [-22.866, -3.415, 20.267], [-25.611, -7.929, 20.254], [-25.534, -4.997, 20.268], [-28.284, -9.52, 20.254], [-28.226, -6.592, 20.223], [-30.969, -11.127, 20.223], [-30.898, -8.192, 20.242], [-33.632, -12.722, 20.227], [-33.574, -9.794, 20.251], [-14.914, -1.546, 20.245], [-36.245, -11.405, 20.242], [-15.804, -3.096, 23.058], [-15.738, -0.168, 23.058], [-18.478, -4.693, 23.058], [-18.413, -1.765, 23.058], [-21.153, -6.291, 23.058], [-21.088, -3.362, 23.058], [-23.828, -7.888, 23.058], [-23.762, -4.96, 23.058], [-26.502, -9.485, 23.058], [-26.437, -6.557, 23.058], [-29.177, -11.082, 23.058], [-29.111, -8.154, 23.058], [-31.852, -12.68, 23.058], [-31.786, -9.751, 23.058], [-34.526, -14.277, 23.058], [-34.461, -11.348, 23.058], [-17.565, -3.185, 25.843], [-17.499, -0.257, 25.843], [-20.24, -4.782, 25.843], [-20.174, -1.854, 25.843], [-22.914, -6.379, 25.843], [-22.849, -3.451, 25.843], [-25.589, -7.977, 25.843], [-25.523, -5.048, 25.843], [-28.264, -9.574, 25.843], [-28.198, -6.646, 25.843], [-30.938, -11.171, 25.843], [-30.873, -8.243, 25.843], [-33.613, -12.768, 25.843], [-33.547, -9.84, 25.843], [-14.89, -1.588, 25.843], [-36.222, -11.437, 25.843]]}, "structure_relaxed_by_DFT": {"cell_angstrom": [[-2.543, 4.259, 0.0], [-21.397, -12.778, 0.0], [0.0, 0.0, 31.343]], "elements": ["Li", "Li", "Li", "Li", "Li", "Li", "O", "O", "O", "O", "O", "O", "C", "C", "C", "C", "C", "C", "O", "O", "O", "O", "O", "O", "O", "O", "O", "O", "O", "O", "Li", "Li", "Li", "Li", "Li", "Li", "Li", "Li", "Li", "Li", "Li", "Li", "O", "O", "O", "O", "O", "O", "C", "C", "C", "C", "C", "C", "O", "O", "O", "O", "O", "O", "O", "O", "O", "O", "O", "O", "Li", "Li", "Li", "Li", "Li", "Li", "Li", "Li", "Li", "Li", "Li", "Li", "O", "O", "O", "O", "O", "O", "C", "C", "C", "C", "C", "C", "O", "O", "O", "O", "O", "O", "O", "O", "O", "O", "O", "O", "Li", "Li", "Li", "Li", "Li", "Li", "Li", "Li", "Li", "Li", "Li", "Li", "O", "O", "O", "O", "O", "O", "C", "C", "C", "C", "C", "C", "O", "O", "O", "O", "O", "O", "O", "O", "O", "O", "O", "O", "Li", "Li", "Li", "Li", "Li", "Li", "Cd", "Cd", "Cd", "Cd", "Cd", "Cd", "Cd", "Cd", "Cd", "Cd", "Cd", "Cd", "Cd", "Cd", "Cd", "Cd", "Cd", "Cd", "Cd", "Cd", "Cd", "Cd", "Cd", "Cd", "Cd", "Cd", "Cd", "Cd", "Cd", "Cd", "Cd", "Cd", "Cd", "Cd", "Cd", "Cd", "Cd", "Cd", "Cd", "Cd", "Cd", "Cd", "Cd", "Cd", "Cd", "Cd", "Cd", "Cd", "Cd", "Cd", "Cd", "Cd", "Cd", "Cd", "Cd", "Cd", "Cd", "Cd", "Cd", "Cd", "Cd", "Cd", "Cd", "Cd"], "positions_angstrom": [[-15.924, -6.192, 5.521], [-11.087, -6.192, 5.521], [-8.792, -1.933, 5.521], [-3.954, -1.933, 5.521], [-1.66, 2.327, 5.521], [-18.219, -10.451, 5.521], [-16.601, -4.47, 5.5], [-11.763, -4.47, 5.5], [-9.468, -0.21, 5.5], [-4.63, -0.21, 5.5], [-23.733, -8.729, 5.5], [-18.895, -8.729, 5.5], [-18.312, -7.619, 5.733], [-13.474, -7.619, 5.733], [-11.18, -3.36, 5.733], [-6.342, -3.36, 5.733], [-4.047, 0.899, 5.733], [-20.606, -11.878, 5.733], [-14.114, -6.515, 5.687], [-11.82, -2.256, 5.687], [-6.982, -2.256, 5.687], [-4.688, 2.003, 5.687], [-21.247, -10.774, 5.687], [-18.952, -6.515, 5.687], [-17.046, -7.61, 6.04], [-14.751, -3.35, 6.04], [-9.913, -3.35, 6.04], [-7.619, 0.909, 6.04], [-2.781, 0.909, 6.04], [-21.884, -7.61, 6.04], [-13.501, -4.808, 6.153], [-8.664, -4.808, 6.153], [-6.369, -0.548, 6.153], [-1.531, -0.548, 6.153], [-20.634, -9.067, 6.153], [-15.796, -9.067, 6.153], [-16.784, -7.447, 8.017], [-14.49, -3.188, 8.017], [-9.652, -3.188, 8.017], [-7.358, 1.071, 8.017], [-2.52, 1.071, 8.017], [-21.622, -7.447, 8.017], [-13.218, -4.627, 8.146], [-8.38, -4.627, 8.146], [-6.086, -0.368, 8.146], [-1.248, -0.368, 8.146], [-20.351, -8.886, 8.146], [-15.513, -8.886, 8.146], [-16.806, -4.639, 8.468], [-11.968, -4.639, 8.468], [-9.674, -0.38, 8.468], [-4.836, -0.38, 8.468], [-2.542, 3.88, 8.468], [-19.101, -8.898, 8.468], [-16.148, -5.73, 8.451], [-11.31, -5.73, 8.451], [-9.016, -1.471, 8.451], [-4.178, -1.471, 8.451], [-1.883, 2.788, 8.451], [-18.442, -9.989, 8.451], [-18.518, -7.795, 8.811], [-13.68, -7.795, 8.811], [-11.386, -3.536, 8.811], [-6.548, -3.536, 8.811], [-4.254, 0.723, 8.811], [-20.813, -12.055, 8.811], [-14.347, -5.984, 8.936], [-12.053, -1.725, 8.936], [-7.215, -1.725, 8.936], [-4.92, 2.534, 8.936], [-21.479, -10.244, 8.936], [-19.185, -5.984, 8.936], [-18.163, -7.641, 10.768], [-13.325, -7.645, 10.765], [-11.029, -3.389, 10.759], [-6.189, -3.389, 10.754], [-3.891, 0.877, 10.753], [-20.455, -11.898, 10.763], [-14.0, -5.84, 10.907], [-11.708, -1.588, 10.896], [-6.862, -1.588, 10.885], [-4.561, 2.683, 10.885], [-21.121, -10.086, 10.898], [-18.832, -5.83, 10.907], [-13.415, -4.736, 11.245], [-8.573, -4.742, 11.217], [-6.273, -0.482, 11.203], [-1.433, -0.472, 11.213], [-20.543, -8.985, 11.247], [-15.708, -8.988, 11.257], [-16.37, -7.9, 11.283], [-14.074, -3.647, 11.264], [-9.228, -3.651, 11.223], [-6.927, 0.609, 11.205], [-2.084, 0.621, 11.207], [-21.202, -7.896, 11.268], [-17.001, -4.738, 11.581], [-12.163, -4.747, 11.56], [-9.864, -0.496, 11.526], [-5.02, -0.493, 11.513], [-2.728, 3.776, 11.543], [-19.292, -8.994, 11.576], [-15.73, -6.181, 11.706], [-10.892, -6.191, 11.69], [-8.597, -1.941, 11.658], [-3.762, -1.941, 11.641], [-1.469, 2.328, 11.666], [-18.027, -10.439, 11.694], [-16.713, -4.545, 13.575], [-11.858, -4.545, 13.539], [-9.56, -0.306, 13.494], [-4.727, -0.324, 13.486], [-2.463, 3.932, 13.527], [-19.025, -8.823, 13.568], [-15.461, -6.007, 13.699], [-10.612, -6.011, 13.672], [-8.318, -1.771, 13.629], [-3.494, -1.793, 13.608], [-22.612, -10.306, 13.648], [-17.771, -10.283, 13.69], [-14.196, -5.991, 13.997], [-11.886, -1.736, 13.955], [-7.048, -1.759, 13.912], [-4.775, 2.483, 13.91], [-21.354, -10.295, 13.961], [-19.054, -6.009, 13.996], [-18.405, -7.109, 14.054], [-13.552, -7.094, 14.064], [-11.24, -2.837, 14.008], [-6.4, -2.859, 13.947], [-4.117, 1.389, 13.935], [-20.701, -11.392, 14.002], [-13.609, -4.876, 14.215], [-8.757, -4.88, 14.165], [-6.466, -0.647, 14.142], [-1.663, -0.663, 14.176], [-20.776, -9.182, 14.226], [-15.928, -9.154, 14.236], [-16.585, -7.413, 14.284], [-14.274, -3.138, 14.287], [-9.427, -3.15, 14.264], [-7.142, 1.073, 14.221], [-2.327, 1.066, 14.258], [-21.436, -7.442, 14.264], [-15.833, -3.1, 17.278], [-15.769, -0.173, 17.162], [-18.472, -4.675, 17.167], [-18.429, -1.758, 17.354], [-21.128, -6.252, 17.35], [-21.078, -3.34, 17.249], [-23.807, -7.842, 17.265], [-23.737, -4.914, 17.197], [-26.501, -9.43, 17.251], [-26.418, -6.5, 17.361], [-29.199, -11.044, 17.375], [-29.123, -8.11, 17.235], [-31.893, -12.669, 17.206], [-31.829, -9.729, 17.297], [-34.578, -14.282, 17.333], [-34.511, -11.347, 17.326], [-17.588, -3.154, 20.023], [-17.52, -0.22, 19.993], [-20.253, -4.738, 20.0], [-20.199, -1.818, 19.972], [-22.933, -6.333, 19.965], [-22.864, -3.41, 20.016], [-25.605, -7.933, 20.018], [-25.532, -4.996, 20.007], [-28.283, -9.527, 19.996], [-28.223, -6.604, 19.977], [-30.974, -11.14, 19.995], [-30.895, -8.204, 20.008], [-33.639, -12.735, 19.997], [-33.579, -9.805, 19.986], [-14.922, -1.556, 19.978], [-36.257, -11.411, 20.013], [-15.825, -3.06, 22.662], [-15.76, -0.131, 22.662], [-18.5, -4.657, 22.662], [-18.434, -1.729, 22.662], [-21.174, -6.254, 22.662], [-21.109, -3.326, 22.662], [-23.849, -7.851, 22.662], [-23.784, -4.923, 22.662], [-26.524, -9.448, 22.662], [-26.458, -6.52, 22.662], [-29.198, -11.046, 22.662], [-29.133, -8.118, 22.662], [-31.873, -12.643, 22.662], [-31.808, -9.715, 22.662], [-34.548, -14.24, 22.662], [-34.482, -11.312, 22.662], [-17.586, -3.148, 25.447], [-17.521, -0.22, 25.447], [-20.261, -4.746, 25.447], [-20.196, -1.817, 25.447], [-22.936, -6.343, 25.447], [-22.87, -3.415, 25.447], [-25.61, -7.94, 25.447], [-25.545, -5.012, 25.447], [-28.285, -9.537, 25.447], [-28.219, -6.609, 25.447], [-30.96, -11.134, 25.447], [-30.894, -8.206, 25.447], [-33.634, -12.732, 25.447], [-33.569, -9.803, 25.447], [-14.912, -1.551, 25.447], [-36.243, -11.401, 25.447]]}, "run_times": ["search of a film's placings with PET-MAD (208 atoms): 234 s on 16 vCPUs (AMD EPYC).", "r²SCAN+rVV10 relaxation of a slab, 5 runs (64 to 208 atoms): 63 to 1,344 s each on 16 vCPUs (AMD EPYC, Intel Xeon).", "r²SCAN+rVV10 levels of a slab (208 atoms): 123 s on 16 vCPUs (AMD EPYC)."]}